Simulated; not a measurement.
{"formula": "MnCo3Ga2", "space_group": "Cmmm", "property": "surface energy and work function", "of": {"face": "(0 0 1)", "termination": "half a plane of MnGa2, with 3 Co at 1.48 Å beneath it as cut"}, "method": {"name": "r²SCAN on a slab", "program": "dft", "known_error": "In our r²SCAN tests on four faces of Fe and Ni, work functions were 0.25 to 1.0 eV too low, and Fe's mean surface energy matched measurement; other magnets' are untested."}, "notes": ["The slab was started in the crystal's magnetic order, and no other was tried at the face.", "The surface stress is rough: in our test on one face of a metal, it went from 0.8 to 1.9 N/m with the mesh and the thickness.", "The moments are sizes, for each element's outermost atoms, however deep those lie. Each is within a sphere whose radius is about 0.4 of its atom's shortest bond, so a change in that bond at the face changes the value by that alone.", "The cut leaves half of one plane on each side, and a face that ends in a whole plane can have very different values.", "The cut breaks 33.6 Co–Ga (2.43 to 2.50 Å), 16.8 Mn–Co (2.49 to 2.52 Å), 8.4 Ga–Ga (2.91 Å) and 4.2 Mn–Mn (2.97 Å) bonds per nm², for the two new faces together.", "The slab is bare and stoichiometric. A learned potential (PET-OMat) chose its cut and starting positions, from which r²SCAN relaxed it. A reconstruction may have been missed, and no other thickness was tried.", "The remaining notes are on the crystal's structure and ground state.", "r²SCAN puts the magnetic metals Cr, Fe and Co too low in energy beside many of their compounds, so one that has been made can seem unstable, most of all where that element is among its competing phases.", "r²SCAN can give a metal moments that are too large, or that the real one lacks, and can choose the wrong order."], "structure": {"cell": {"a": 3.989, "b": 11.938, "c": 2.967}, "sites": [["Mn", "2a", 0, 0, 0], ["Co", "2c", 0.5, 0, 0.5], ["Co", "4j", 0, 0.1702, 0.5], ["Ga", "4i", 0, 0.339, 0]], "relaxed_in": "r²SCAN", "starting_structure": "a calculated one from the Alexandria database", "slab": {"atoms": 48, "thickness_A": 11.9, "surface_cell": {"a": 3.99, "b": 11.94, "gamma": 90.0}}}, "values": {"surface_energy_J_per_m2": 2.08, "work_function_eV": 4.18, "tensile_surface_stress_averaged_over_directions_N_per_m": 2.5, "outer_atoms_move_out_from_slab_middle_A": {"Mn": -0.04, "Ga": -0.09}, "moment_within_spheres_of_topmost_atoms_μB": {"Mn": 3.76, "Co": {"least": 1.28, "greatest": 1.83}}, "their_moment_within_spheres_in_the_crystal_μB": {"Mn": 3.36, "Co": 1.05}}, "ground_state": {"method": "r²SCAN", "program": "dft", "energy_above_hull_meV_per_atom": 14, "magnetic_order": "antiferromagnetic"}, "notes_on_the_results": {"notes": ["Another cut of this face gives 2.07 J/m², as the mean of its two sides.", "Another cut of this face gives 2.18 J/m².", "The remaining notes are on the crystal's structure and ground state.", "The crystal lies 14 meV per atom above another structure of this formula, one built by analogy with a form of TiCo₃Ga₂, in space group P-3m1."]}, "run_times": {"this_property": ["The learned potential PET-OMat, first guess at the structure, which DFT may not use (12 atoms): 9 s on 4 vCPUs (AMD EPYC).", "The learned potential PET-OMat, screening and relaxations of candidate slabs, 3 runs (at most 96 atoms): from 59 s (1 face) to 3.5 min (13 faces) on 16 vCPUs (AMD EPYC), summing to 5.5 min.", "r²SCAN relaxation in a fixed cell, 7 runs (spin-polarised, cell with vacuum): from 33 s (12 atoms, 130 k-points, 5 steps) to 4.0 min (48 atoms, 40 k-points, 6 steps) on 16 vCPUs (AMD EPYC), summing to 19 min.", "r²SCAN single point, 10 runs (spin-polarised): from 29 s (12 atoms, 1,540 k-points) to 4.3 min (36 atoms, 95 k-points, cell with vacuum) on 16 vCPUs (AMD EPYC), summing to 22 min.", "Together these used 12 vCPU-hours.", "These runs were for 7 cuts of its faces together."]}}